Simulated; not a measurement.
{"formula": "Y6TeO12", "space_group": "R-3", "property": "Seebeck coefficient against doping and temperature", "of": {"carriers": "holes"}, "method": {"name": "Boltzmann equation at a constant relaxation time, on r²SCAN's bands with spin–orbit coupling", "program": "The DFT code and BoltzTraP2 26.3.1"}, "notes": ["BoltzTraP2 interpolated the bands from 172 k-points that symmetry leaves distinct, and misses further points near the edges by about 2 meV.", "Each mass is that of one parabolic band with as many holes and the same conductivity or Seebeck coefficient.", "The values without an axis are for grains of all orientations side by side.", "While one sign of carrier conducts, the coefficient depends on how the relaxation time changes with energy, and not on its length. The second set of values has scattering in proportion to the density of states, which in doped crystals missed measurements by more, nearly always falling short, and sometimes had the wrong sign.", "Doping only moves the Fermi level in the static crystal's bands, which is crude at 10²¹ per cm³. Phonon drag and polarons are left out, and whether the crystal can be so doped or so heated isn't calculated.", "The remaining notes are on the crystal's structure and ground state.", "The gap in r²SCAN is typically 20 to 30% too narrow, by our tests."], "caution": "Some of these results are doubtful; see the notes after them.", "values": {"net_doping_per_cm3": [1e+18, 1e+19, 1e+20, 1e+21], "seebeck_coefficient_microvolt_per_K": {"300 K": [771, 573, 375, 180], "600 K": [826, 628, 429, 231], "900 K": [850, 651, 453, 253]}, "seebeck_coefficient_with_scattering_by_density_of_states_microvolt_per_K": {"300 K": [735, 537, 340, 158], "600 K": [829, 630, 433, 239], "900 K": [869, 670, 472, 275]}, "seebeck_coefficient_by_axis_microvolt_per_K": {"a": {"300 K": [772, 574, 376, 182], "600 K": [825, 627, 428, 229], "900 K": [846, 647, 449, 249]}, "c": {"300 K": [763, 565, 367, 172], "600 K": [833, 635, 437, 241], "900 K": [876, 678, 479, 283]}}, "conductivity_over_relaxation_time_1e18_per_ohm_m_s": {"300 K": [0.0061, 0.061, 0.6, 5.3], "600 K": [0.004, 0.04, 0.4, 3.7], "900 K": [0.0031, 0.031, 0.31, 3.0]}, "conductivity_over_relaxation_time_by_axis_1e18_per_ohm_m_s": {"a": {"300 K": [0.0081, 0.081, 0.8, 7.1], "600 K": [0.0053, 0.053, 0.53, 4.9], "900 K": [0.0041, 0.041, 0.41, 3.9]}, "c": {"300 K": [0.0022, 0.022, 0.22, 1.9], "600 K": [0.0014, 0.014, 0.14, 1.3], "900 K": [0.0012, 0.012, 0.12, 1.2]}}, "fermi_level_below_the_valence_band_top_eV": {"300 K": [-0.18, -0.12, -0.06, 0.0], "600 K": [-0.41, -0.29, -0.17, -0.05], "900 K": [-0.65, -0.48, -0.3, -0.11]}, "conductivity_mass_in_electron_masses": {"300 K": [4.6, 4.6, 4.7, 5.3], "600 K": [7.0, 7.1, 7.1, 7.5], "900 K": [9.0, 9.0, 9.0, 9.5]}, "seebeck_mass_in_electron_masses": {"300 K": [8.6, 8.6, 8.6, 8.1], "600 K": [6.6, 6.6, 6.5, 6.2], "900 K": [5.2, 5.3, 5.2, 5.0]}, "highest_power_factor_over_relaxation_time_1e10_W_per_m_K2_s": {"300 K": 17, "600 K": 20, "900 K": 19}, "doping_at_that_power_factor_per_cm3": {"300 K": 9e+20, "600 K": 1e+21, "900 K": 1e+21}, "seebeck_coefficient_at_that_power_factor_microvolt_per_K": {"300 K": 190, "600 K": 231, "900 K": 253}, "gap_of_these_bands_eV": 3.69}, "structure": {"cell": {"a": 9.784, "c": 9.333}, "sites": [["Y", "18f", 0.0415, 0.2532, 0.6441], ["Te", "3a", 0, 0, 0], ["O", "18f", 0.0318, 0.2241, 0.4011], ["O", "18f", 0.0408, 0.185, 0.8888]], "relaxed_in": "r²SCAN", "starting_structure": "a calculated one from the Materials Project"}, "ground_state": {"method": "r²SCAN", "program": "dft", "energy_above_hull_meV_per_atom": 0, "magnetic_order": "none"}, "notes_on_the_results": {"notes": ["The bands have a gap of 3.69 eV, against a gap of 3.69 eV without spin–orbit coupling.", "Within 0.3 eV of their top, the valence bands have maxima at a point near k = (0.47, −0.38, 0.25) (6 valleys), at Γ (one valley, 0.19 eV lower) and at the zone-boundary point k = (0, 1, 0.5) (one valley, 0.29 eV lower). Here k is in the reciprocal axes of the conventional cell. Valleys with a barrier of under 15 meV between them count as one.", "The highest power factor is sought among the dopings of 10¹⁷ to 10²¹ per cm³ that give the coefficient the carriers' own sign, and leave the Fermi level within 0.5 eV of the gap. At 600 and 900 K it is still rising at one of those limits."], "on_the_method": {"known_error": "In our only tests with gaps over 1 eV in r²SCAN, on three oxides and TiCoSb, whose gaps reach 2.2 eV, it fell short of all 14 measured coefficients, typically by a third."}}, "run_times": {"this_property": ["r²SCAN+SOC single point with band energies, 2 runs (19 atoms, 54 k-points): 22 s (bands at 32 k-points) and 73 s (bands at 180 k-points) on 16 vCPUs (AMD EPYC).", "BoltzTraP2, band interpolation and Boltzmann transport (19 atoms, 13 bands, 172 irreducible k-points): 5 s on 4 vCPUs (AMD EPYC).", "BoltzTraP2, band interpolation and search for valleys (19 atoms, 13 bands, 172 irreducible k-points): 2 s on 4 vCPUs (AMD EPYC).", "Together these used 26 vCPU-minutes."]}}